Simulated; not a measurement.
{"formula": "NaBr", "space_group": "Fm-3m", "property": "the gap in a hybrid that is tuned to an exact condition in this crystal", "method": {"name": "an optimally tuned hybrid, starting from the crystal as relaxed in r²SCAN+rVV10", "program": "Our DFT code; Quantum ESPRESSO 7.5 and the patched development version 8.0dev_s227 for the tuning; Wannier90 4.0.3", "run_in": "an optimally tuned hybrid with spin–orbit coupling", "in_general": "It is a PBE-based variant of Wing et al.'s hybrid (arXiv:2012.03278). Exact exchange has a share 1/ε∞ at long range. At short range it is tuned until removing an electron from a valence Wannier function costs its level's depth. Elements beyond Ni bring spin–orbit coupling. On 16 simple solids' measured cells, ours missed measured gaps by 0.13 eV on average, 0.4 at worst, allowing for omitted zero-point motion. Quantum ESPRESSO gives the energies, Wannier90 the function, pydefect the images' term and our DFT code the bands. Our own scripts find the share and the function's level and spread, and take spin–orbit coupling and off-mesh edges from a simpler hybrid.", "caveats": ["With r²SCAN's permittivity in place of a hybrid's, this version's gaps lay 0.1 eV under the published method's on average in 16 solids, and 0.3 eV under at most."]}, "notes": ["The crystal as relaxed in r²SCAN+rVV10 was calculated, with no atom moved, in a hybrid based on PBE whose share of exact exchange changes smoothly with the distance between electrons, from one value to another, and is half-way at 1.3 Å. That distance, set by a range parameter of 0.2 per bohr, is held fixed. Quantum ESPRESSO and Wannier90 tuned the share, and our DFT code gave the bands.", "The share at short range was tuned on a Wannier function of the topmost isolated valence bands (3 per formula unit), the one whose mean level was highest in a first trial. Its centre is at Br, and its spread is 1.71 Å².", "This is the gap of a rigid lattice. Zero-point motion narrows MgO's by 0.5 eV and LiF's by 1.2 (Miglio et al., arXiv:2011.12765; Engel et al., arXiv:2205.04265)."], "values": {"band_gap_by_the_optimally_tuned_hybrid_in_eV": 7.43, "excess_of_the_least_direct_gap_over_the_band_gap_by_the_optimally_tuned_hybrid_in_eV": 0, "tuned_share_of_exact_exchange_at_short_range_in_%": 51.7, "spread_of_the_Wannier_function_that_it's_tuned_on_in_Å²": 1.71}, "structure": {"cell": {"a": 5.897}, "sites": [["Na", "4a", 0, 0, 0], ["Br", "4b", 0.5, 0.5, 0.5]], "relaxed_in": "r²SCAN+rVV10", "starting_structure": "a measured one from the Crystallography Open Database"}, "notes_on_the_results": {"notes": ["At long range the share is 36.4%, the inverse of the electronic permittivity, which by perturbation theory in r²SCAN is 2.75.", "In exact theory, taking an electron out of the highest filled level costs just that level's depth. A solid's bands are too spread out to show whether a hybrid obeys this, so it is asked of the function. In a cell of 32 atoms, with 0.81 eV added for the hole's periodic images, taking the electron out cost 0.39 eV more than the depth at a share of 35%, and 0.04 eV more than the depth at a share of 50%. A straight line through those gives the tuned share, 51.7%. An error of a tenth in the images' term would move that by 3.5 points.", "Band gap in the tuned hybrid, with spin–orbit coupling: 7.43 eV, direct, at Γ. Without the coupling the band gap is 7.63 eV."]}, "run_times": {"this_calculation": ["Our DFT code, r²SCAN DFPT permittivity and Born charges with their ground state (2 atoms, 6×6×6 k-mesh, 6×6×6 k-mesh for the field's response in a reduced basis): 9 s on 4 vCPUs (Intel Xeon).", "pydefect, image-charge correction: 2 s on 4 vCPUs (AMD EPYC).", "Our DFT code, PBE-based global hybrid single point with band energies (2 atoms, 5×5×5 k-mesh, bands at 1 k-point): 3 s on 16 vCPUs (Intel Xeon).", "Our DFT code, range-separated hybrid single point (2 atoms, 5×5×5 k-mesh): 2 s on 16 vCPUs (Intel Xeon).", "Our DFT code, r²SCAN+SOC single point with band energies (2 atoms, 5×5×5 k-mesh, with a search for the band edges over many further k-points): 3 s on 4 vCPUs (Intel Xeon).", "Our DFT code, PBE-based global hybrid+SOC single point (2 atoms, 5×5×5 k-mesh): 6 s on 16 vCPUs (Intel Xeon)."]}}